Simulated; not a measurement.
{"formula": "AgIn5S8", "space_group": "F-43m", "property": "band gap under pressure", "method": {"name": "r²SCAN, from cells of slightly less and more volume with the shape and atoms relaxed, at 0 K", "program": "dft", "known_error": "In our tests of r²SCAN on nine mostly stiff crystals without moments, the gap's dE/d ln V was on average 1.0 eV from the measured one and its dE/dP 7 meV per GPa, though a soft crystal's error per GPa can be many times that."}, "notes": ["The remaining notes are on the crystal's structure and ground state.", "r²SCAN puts Cu's and Ag's filled d levels too high, so such a compound's gap is typically 0.6 to 1.1 eV too narrow, and can close."], "caution": "The crystal's structure or ground state is in some doubt; see the notes after the results.", "structure": {"cell": {"a": 10.882}, "sites": [["Ag", "4a", 0, 0, 0], ["In", "4c", 0.25, 0.25, 0.25], ["In", "16e", 0.6309, 0.6309, 0.6309], ["S", "16e", 0.3839, 0.3839, 0.3839], ["S", "16e", 0.8676, 0.8676, 0.8676]], "relaxed_in": "r²SCAN", "starting_structure": "a calculated one from the Materials Project"}, "values": {"gap_slope_with_pressure_meV_per_GPa": 54.6, "gap_slope_with_log_volume_eV": -3.97, "least_direct_gap_slope_with_log_volume_eV": -4.26, "hydrostatic_bulk_modulus_GPa": 72.7}, "measured": ["Measured on AgIn5S8 (spinel, Fd-3m): pressure slope of the gap 47 meV/GPa (298 K, indirect gap, optical absorption)."], "ground_state": {"method": "r²SCAN", "program": "dft", "energy_above_hull_meV_per_atom": 0, "band_gap_eV": 0.45, "magnetic_order": "none"}, "notes_on_the_results": {"notes": ["With 2% less and more volume (steps of 0.02 in ln V), and the shape and atoms relaxed, the pressure changes by +1.53 and −1.38 GPa, which is a bulk modulus of 72.7 GPa.", "The r²SCAN gap changes by +81 meV when squeezed and by −78 meV when stretched, so dE/d ln V is −3.97 eV and dE/dP is 54.6 meV per GPa.", "The least direct gap changes by +87 meV when squeezed and by −84 meV when stretched, so its dE/d ln V is −4.26 eV and its dE/dP is 58.6 meV per GPa.", "The remaining notes are on the crystal's structure and ground state.", "Learned potentials relaxed some other structures of this formula and put them higher, and DFT didn't calculate them, so one may still be lower."]}, "run_times": {"this_property": ["r²SCAN relaxation in a fixed cell, 3 runs (14 atoms, 5×5×5 k-mesh): from 9 s (1 step) to 13 s (4 steps) on 16 vCPUs (AMD EPYC), summing to 34 s.", "r²SCAN single point with band energies, 3 runs (14 atoms, 4×4×4 k-mesh, bands at 9 k-points): 12 to 14 s each on 4 vCPUs (AMD EPYC), summing to 39 s.", "Together these used 12 vCPU-minutes."]}}